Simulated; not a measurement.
{"formula": "CrVWO6", "space_group": "P-31c", "property": "orbital make-up of the electronic states", "method": {"name": "r²SCAN+U (U = 1 eV on Cr, 1 eV on V and 3 eV on W), with Löwdin's projections of the states", "program": "our DFT code", "known_error": "In our tests on eleven compounds of Cr to Ni, VASP's U, which acts on other orbitals than our DFT code's, gave the d states 1 to 9 points more of the valence edge, in one made the lowest empty state another band's, and moved the d states' centre up by up to 0.4 eV and the anion's p down by up to 0.6 in the five where those were compared, while another choice of orbitals often changes a share by 10 to 60% of itself."}, "notes": ["Our DFT code projects the states on free atoms' orbitals, made orthogonal by Löwdin's method, and our own script averages over energy, so counts and shares are approximate.", "A shell's centre is the mean energy of the middle 80% of its filled states, over all its element's atoms, and its marks are the means around their 10% and 90% points. Its count includes its share of the bonds, so a formally empty shell has one too.", "What a shell has below the lowest energy that is counted, as in the 2s bands of N, O and F, is left out, so its count can be short.", "Energies are from the valence-band top, and states are counted down to −12 eV. A shell may have gaps between its marks, so its centre is a mean and needn't be a level. Weight in a distant band can pull a mark far out, and the centre too.", "The U lowers the filled states of the shell that it acts on and raises the empty ones, so these figures depend on its size.", "The shares of the highest filled and the lowest empty state are means over any states that are degenerate with them. Those within 0.3 eV can differ, since a flatter band nearby can outweigh that state.", "The rest of the states lies in shells that aren't named, such as most elements' outer s, or in no orbital, as between the atoms. Most metals' empty p shells aren't projected on, so their neighbours' counts and shares take in part of that weight.", "These states are calculated without spin–orbit coupling, which would split W 5d.", "The remaining notes are on the crystal's structure and ground state.", "In our tests on oxides, the gap in r²SCAN with a U missed measured ones by 0.5 eV on average, and was about as often too wide as too narrow.", "r²SCAN+U can choose the wrong magnetic order, or give one to a crystal that really has none."], "caution": "The crystal's structure or ground state is in some doubt; see the notes after the results.", "structure": {"cell": {"a": 4.963, "c": 8.836}, "sites": [["Cr", "2c", "1/3", "2/3", 0.25], ["V", "2b", 0, 0, 0], ["W", "2d", "2/3", "1/3", 0.25], ["O", "12i", 0.0104, 0.3435, 0.6306]], "relaxed_in": "r²SCAN+U (U = 1 eV on Cr, 1 eV on V and 3 eV on W)", "starting_structure": "a calculated one from the Alexandria database"}, "values": {"filled_shells": {"Cr 3d": {"electrons_per_atom": 4.1, "centre_eV": -3.06, "lower_mark_eV": -6.3, "upper_mark_eV": -1.0}, "V 3d": {"electrons_per_atom": 3.0, "centre_eV": -2.3, "lower_mark_eV": -6.3, "upper_mark_eV": -0.2}, "W 5d": {"electrons_per_atom": 3.0, "centre_eV": -6.09, "lower_mark_eV": -7.2, "upper_mark_eV": -3.2}, "O 2p": {"electrons_per_atom": 4.9, "centre_eV": -4.35, "lower_mark_eV": -6.8, "upper_mark_eV": -2.2}}, "shares_within_0.3_eV_of_the_valence_band_top_percent": {"V 3d": 55, "O 2p": 33, "Cr 3d": 10, "W 5d": 1, "the rest": 2}, "shares_within_0.3_eV_of_the_conduction_band_bottom_percent": {"V 3d": 62, "W 5d": 26, "O 2p": 8, "Cr 3d": 3, "the rest": 2}, "shares_of_the_highest_filled_state_percent": {"V 3d": 60, "O 2p": 37, "Cr 3d": 2, "the rest": 1}, "shares_of_the_lowest_empty_state_percent": {"V 3d": 61, "W 5d": 33, "O 2p": 3, "Cr 3d": 1, "the rest": 1}, "other_spins_edge_below_the_valence_band_top_eV": 1.72, "other_spins_edge_above_the_conduction_band_bottom_eV": 0.7, "top_and_bottom_have_opposite_spins": false}, "ground_state": {"method": "r²SCAN+U", "program": "our DFT code", "energy_above_hull_meV_per_atom": 66, "magnetic_order": "ferromagnetic"}, "notes_on_the_results": {"notes": ["The remaining notes are on the crystal's structure and ground state.", "The electrons with a U may settle in several states, and this is the lowest that a search found in this cell."]}, "run_times": {"this_property": ["Our DFT code, r²SCAN+U single point with density of states (18 atoms, 196 k-points, 1,183-point k-mesh for the density of states, spin-polarised): 41 s on 16 vCPUs (AMD EPYC)."]}}